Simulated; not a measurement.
{"formula": "Hf5Te4", "space_group": "I4/m", "property": "shifts of the vibrations at Γ with pressure", "method": {"name": "harmonic modes at Γ, from force constants by perturbation theory in r²SCAN, in cells with 2% less and more volume, with the shape and atoms relaxed", "program": "The DFT code, with our own scripts for the modes and their slopes", "known_error": "In our only test on a metal, Sb, the slope was nearly twice the measured one, while in 14 insulators without moments, half of 62 measured slopes, all under 10 cm⁻¹ per GPa, were met within 0.4."}, "notes": ["A Grüneisen parameter is −d ln ν/d ln V, and a slope is that times the frequency over the bulk modulus, both at zero pressure and 0 K.", "In our tests, two codes' Grüneisen parameters differed by up to 0.15 for lines above 170 cm⁻¹, and mostly by up to 0.4 for those from 90 to 150, and none under 90 was compared. For a line near 90 cm⁻¹ that pressure softens fast, they were −5.9 and −4.4.", "The k-points can move a metal's low modes far: in our tests a denser mesh raised one by half in one metal, and made a large imaginary one real in another.", "The values leave out spin–orbit coupling."], "caution": "Some of these results are doubtful; see the notes after them.", "structure": {"cell": {"a": 10.708, "c": 3.802}, "sites": [["Hf", "2a", 0, 0, 0], ["Hf", "8h", 0.3106, 0.3691, 0], ["Te", "8h", 0.0524, 0.2836, 0]], "relaxed_in": "r²SCAN", "starting_structure": "a calculated one from the Materials Project"}, "values": {"highest_mode_slope_cm-1_per_GPa": 3.3, "highest_mode_gruneisen_parameter": 1.54, "least_gruneisen_parameter_of_modes_from_50_cm-1": 0.4, "modes": [{"frequency_cm-1": 63, "symmetry": "Bg", "allowed_in": "Raman", "gruneisen_parameter": 0.4, "slope_cm-1_per_GPa": 0.3, "kinetic_energy_and_motion": "Te 56%, Hf 44%"}, {"frequency_cm-1": 65, "symmetry": "Ag", "allowed_in": "Raman", "gruneisen_parameter": 3.5, "slope_cm-1_per_GPa": 2.8, "kinetic_energy_and_motion": "Hf 63%, Te 37%"}, {"frequency_cm-1": 88, "symmetry": "Eg", "allowed_in": "Raman", "gruneisen_parameter": 1.5, "slope_cm-1_per_GPa": 1.6, "kinetic_energy_and_motion": "Hf 54%, Te 46%"}, {"frequency_cm-1": 90, "symmetry": "Bg", "allowed_in": "Raman", "gruneisen_parameter": 3.9, "slope_cm-1_per_GPa": 4.2, "kinetic_energy_and_motion": "Hf 94%"}, {"frequency_cm-1": 94, "symmetry": "Eu", "allowed_in": "infrared", "gruneisen_parameter": 1.5, "slope_cm-1_per_GPa": 1.7, "kinetic_energy_and_motion": "Hf 71%, Te 29%"}, {"frequency_cm-1": 107, "symmetry": "Au", "allowed_in": "infrared", "gruneisen_parameter": 1.6, "slope_cm-1_per_GPa": 2.1, "kinetic_energy_and_motion": "Hf 83%, Te 17%"}, {"frequency_cm-1": 115, "symmetry": "Ag", "allowed_in": "Raman", "gruneisen_parameter": 1.1, "slope_cm-1_per_GPa": 1.6, "kinetic_energy_and_motion": "Hf 53%, Te 47%"}, {"frequency_cm-1": 121, "symmetry": "Bu", "allowed_in": "neither Raman nor infrared", "gruneisen_parameter": 1.7, "slope_cm-1_per_GPa": 2.4, "kinetic_energy_and_motion": "Hf 52%, Te 48%"}, {"frequency_cm-1": 131, "symmetry": "Eu", "allowed_in": "infrared", "gruneisen_parameter": 1.2, "slope_cm-1_per_GPa": 2.0, "kinetic_energy_and_motion": "Hf 64%, Te 36%"}, {"frequency_cm-1": 135, "symmetry": "Bu", "allowed_in": "neither Raman nor infrared", "gruneisen_parameter": 0.8, "slope_cm-1_per_GPa": 1.4, "kinetic_energy_and_motion": "Te 52%, Hf 48%"}, {"frequency_cm-1": 143, "symmetry": "Bg", "allowed_in": "Raman", "gruneisen_parameter": 1.3, "slope_cm-1_per_GPa": 2.3, "kinetic_energy_and_motion": "Te 80%, Hf 20%"}, {"frequency_cm-1": 144, "symmetry": "Ag", "allowed_in": "Raman", "gruneisen_parameter": 1.6, "slope_cm-1_per_GPa": 2.7, "kinetic_energy_and_motion": "Te 58%, Hf 42%; stretches Hf–Te"}, {"frequency_cm-1": 148, "symmetry": "Eg", "allowed_in": "Raman", "gruneisen_parameter": 1.3, "slope_cm-1_per_GPa": 2.3, "kinetic_energy_and_motion": "Te 54%, Hf 46%; stretches Hf–Te"}, {"frequency_cm-1": 166, "symmetry": "Eu", "allowed_in": "infrared", "gruneisen_parameter": 0.9, "slope_cm-1_per_GPa": 1.7, "kinetic_energy_and_motion": "Hf 61%, Te 39%; stretches Hf–Te"}, {"frequency_cm-1": 167, "symmetry": "Ag", "allowed_in": "Raman", "gruneisen_parameter": 1.6, "slope_cm-1_per_GPa": 3.2, "kinetic_energy_and_motion": "Te 58%, Hf 42%; stretches Hf–Te"}, {"frequency_cm-1": 167, "symmetry": "Au", "allowed_in": "infrared", "gruneisen_parameter": 1.0, "slope_cm-1_per_GPa": 2.0, "kinetic_energy_and_motion": "Hf 53%, Te 47%; stretches Hf–Te"}, {"frequency_cm-1": 168, "symmetry": "Bg", "allowed_in": "Raman", "gruneisen_parameter": 1.8, "slope_cm-1_per_GPa": 3.6, "kinetic_energy_and_motion": "Te 59%, Hf 41%; stretches Hf–Te"}, {"frequency_cm-1": 178, "symmetry": "Eu", "allowed_in": "infrared", "gruneisen_parameter": 1.54, "slope_cm-1_per_GPa": 3.3, "kinetic_energy_and_motion": "Te 59%, Hf 41%; stretches Hf–Te"}], "bulk_modulus_GPa": 83, "percent_change_of_axes_for_1_percent_of_volume": {"a": 0.33, "c": 0.34}}, "ground_state": {"method": "r²SCAN", "program": "dft", "energy_above_hull_meV_per_atom": 27, "magnetic_order": "none"}, "notes_on_the_results": {"notes": ["If it's really a metal, free electrons largely hide the infrared lines.", "A separate calculation of its harmonic spectrum, by frozen waves, found no imaginary mode at its own wavevectors."]}, "run_times": {"this_property": ["r²SCAN relaxation in a fixed cell, 7 runs (9 atoms, 648 k-points): from 23 s (3 steps) to 44 s (4 steps) on 16 vCPUs (AMD EPYC), summing to 3.5 min.", "r²SCAN DFPT Γ-point phonons with their ground state, 3 runs (9 atoms, 648 k-points): 1.9 to 2.2 h each on 16 vCPUs (AMD EPYC), summing to 6.4 h.", "Together these used 103 vCPU-hours."]}}